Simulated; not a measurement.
{"formula": "Zr2CrRh", "space_group": "P4/mmm", "property": "plasma frequency and Fermi velocity", "method": {"name": "r²SCAN", "program": "The DFT code and BoltzTraP2 26.3.1", "known_error": "In our tests on 28 metals, its plasma frequencies missed the measured ones by 13% in the median and were mostly too high, most of all in the magnets Fe and FeSn, at 1.7 and 2.6 times the measured."}, "notes": ["BoltzTraP2 interpolated the bands from 360 irreducible k-points. The sums over the Fermi surface are at 300 K, without spin–orbit coupling. The plasma frequency is Drude's, unscreened. All electrons are taken to have one mean free path λ, which isn't calculated. Correlations that make electrons heavier are left out.", "These are the figures of the magnetic order that is given, and can change much with that order.", "The remaining notes are on the crystal's structure and ground state.", "r²SCAN puts the magnetic metals Cr, Fe and Co too low in energy beside many of their compounds, so one that has been made can seem unstable, most of all where that element is among its competing phases.", "r²SCAN can give a metal moments that are too large, or that the real one lacks, and can choose the wrong order."], "structure": {"cell": {"a": 3.261, "c": 6.594}, "sites": [["Zr", "2g", 0, 0, 0.2506], ["Cr", "1c", 0.5, 0.5, 0], ["Rh", "1d", 0.5, 0.5, 0.5]], "relaxed_in": "r²SCAN", "starting_structure": "a calculated one from the Alexandria database"}, "values": {"plasma_frequency_eV": 2.93, "rms_fermi_velocity_1e5_m_per_s": 3.84, "resistivity_times_mean_free_path_1e-16_ohm_m2": 22.8, "lowest_plasma_frequency_eV": 1.59, "highest_plasma_frequency_eV": 3.41, "resistivity_times_mean_free_path_along_best_axis_1e-16_ohm_m2": 16.8, "resistivity_times_mean_free_path_along_worst_axis_1e-16_ohm_m2": 77.1}, "ground_state": {"method": "r²SCAN", "program": "dft", "energy_above_hull_meV_per_atom": 86, "magnetic_order": "antiferromagnetic"}, "notes_on_the_results": {"notes": ["The plasma frequency is 3.41 eV in the ab plane and 1.59 along c, with a root mean square of 2.93. On their own k-mesh, these sums have 0.39 states per eV and atom at the Fermi level.", "The resistivity times λ is 16.8 × 10⁻¹⁶ Ω m² in the ab plane and 77.1 along c, with a harmonic mean of 22.8."]}, "run_times": {"this_property": ["r²SCAN single point with band energies, 5 runs (8 atoms, 1,536 k-points, spin-polarised): from 23 s (bands at 156 k-points) to 77 s (bands at 360 k-points) on 16 vCPUs (Intel Xeon), summing to 3.5 min.", "BoltzTraP2, band interpolation and Boltzmann transport, 3 runs (8 atoms, 16 bands): from 6 s (70 irreducible k-points) to 8 s (360 irreducible k-points) on 4 vCPUs (AMD EPYC), summing to 21 s.", "Together these used 58 vCPU-minutes."]}}